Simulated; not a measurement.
{"formula": "CuIn5Te8", "space_group": "P-42m", "property": "large polarons", "method": {"name": "r²SCAN+rVV10, by Fröhlich's model and Feynman's solution of it, from the band masses, the Born charges and the vibrations at Γ, with the response to a field in r²SCAN", "program": "dft", "known_error": "In our tests on six simple semiconductors and halides, the electrons' coupling lay within 20% of the value that follows from measurements in five (listed by Devreese, arXiv:cond-mat/0004497) and was half of it in CuCl (whose measured phonon we took from memory), and holes, edges of d or f bands and compounds of Pb, Bi or Po weren't tested."}, "notes": ["Spin–orbit coupling is left out. Where an edge is made of the levels of In or Te, other than s levels, it can change that carrier's mass severalfold, and the other values change with the mass.", "Masses are in electron masses, at the polar phonons' energy from each band edge, and α is the Fröhlich coupling. The model leaves out short-range forces, which can trap a carrier whatever its α.", "The remaining notes are on the crystal's structure and ground state.", "r²SCAN+rVV10 puts Cu's and Ag's filled d levels too high, so such a compound's gap is typically 0.6 to 1.1 eV too narrow, and can close.", "With spin–orbit coupling a gap in r²SCAN+rVV10 is usually too narrow, so it needn't be nearer the real one than the gap without."], "caution": "Some of these results are doubtful; see the notes after them.", "values": {"electron_frohlich_coupling": 0.215, "electron_polaron_binding_meV": 3.9, "electron_polaron_mass_m_e": 0.11, "hole_frohlich_coupling": 0.474, "hole_polaron_binding_meV": 8.6, "hole_polaron_mass_m_e": 0.51, "mean_longitudinal_polar_phonon_meV": 18}, "structure": {"cell": {"a": 6.21, "c": 12.395}, "sites": [["Cu", "1a", 0, 0, 0], ["In", "1b", 0.5, 0.5, 0.5], ["In", "4m", 0, 0.5, 0.2382], ["Te", "4n", 0.2244, 0.2244, 0.3845], ["Te", "4n", 0.258, 0.258, 0.8984]], "relaxed_in": "r²SCAN+rVV10", "starting_structure": "a guess, made by putting other elements into another crystal's structure, and relaxing or resizing it with learned potentials"}, "ground_state": {"method": "r²SCAN+rVV10", "program": "dft", "energy_above_hull_meV_per_atom": 7, "magnetic_order": "none"}, "notes_on_the_results": {"notes": ["ε∞ is 10.00 and ε₀ is 13.0, and 1/ε∞ − 1/ε₀, as a mean over directions, is 0.0232. The longitudinal polar modes that screen most lie between 9 and 24 meV.", "Electrons, at Γ: the conductivity mass is 0.11, and α uses ⟨√m⟩² = 0.11. Summed over the polar modes, α is 0.22, and with a mean phonon of 18 meV the length √(ħ/2mω) is 43.5 Å. The polaron is bound by 3.9 meV, and its mass is 0.11. Another valley at M, 0.08 eV further from the gap, is left out.", "Holes, at Γ: the conductivity mass is 0.46, and α uses ⟨√m⟩² = 0.53, over 2 bands. Summed over the polar modes, α is 0.47, and with a mean phonon of 18 meV the length √(ħ/2mω) is 19.9 Å. The polaron is bound by 8.6 meV, and its mass is 0.51. By direction and band, the masses run from about 0.096 to 4.9 or more, so one mass stands for them only roughly.", "With so narrow a calculated gap, ε∞ and a light band's mass can be far off, and the polarons' values with them.", "The remaining notes are on the crystal's structure and ground state.", "The crystal lies 7 meV per atom above another structure of this formula, one from the Materials Project in space group C2."]}, "run_times": {"this_property": ["r²SCAN+rVV10 finite-difference Γ-point phonons with their ground state (14 atoms, 72 k-points): 4.1 min on 16 vCPUs (Intel Xeon).", "r²SCAN DFPT permittivity and Born charges with their ground state (14 atoms, 72 k-points, further k-points of its own for the field's response): 3.2 min on 16 vCPUs (Intel Xeon).", "r²SCAN+rVV10 single point with band energies (14 atoms, 72 k-points, bands at 49 k-points): 17 s on 16 vCPUs (AMD EPYC).", "r²SCAN+rVV10 single point with band energies, 2 runs (14 atoms, 72 k-points, bands at 3 k-points): 13 s each on 4 vCPUs (AMD EPYC).", "Together these used 2.0 vCPU-hours."]}}